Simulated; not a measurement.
{"formula": "Ac2MgSnO6", "space_group": "P2_1/c", "property": "spin–orbit splittings at the band edges", "method": {"name": "r²SCAN with spin–orbit coupling", "program": "dft", "known_error": "In our tests on 11 semiconductors with no atom heavier than tellurium, r²SCAN's split-off energies were typically 5% under the measured ones (in Carrier and Wei, arXiv:cond-mat/0403409), while its gaps are usually too narrow, and its spin splittings have had only one test against measurement (Sakano et al., arXiv:1205.3005)."}, "notes": ["The bands, and so the gap, were made self-consistent with spin–orbit coupling, with no atom moved.", "The crystal has an inversion, which with time reversal keeps every level twofold, so no band's spins are split.", "Coordinates of k are in the reciprocal axes of the conventional cell.", "The remaining notes are on the crystal's structure and ground state.", "The gap in r²SCAN is typically 20 to 30% too narrow, by our tests."], "values": {"r²SCAN_gap_without_the_coupling_eV": 4.51, "r²SCAN_gap_with_the_coupling_eV": 4.49, "valence_top_at": "zone-boundary point k = (0.5, 0, 0)", "conduction_bottom_at": "Γ", "valence_spin_splitting_meV": 0, "valence_spin_splitting_coefficient_α_eV_Å": 0, "conduction_spin_splitting_meV": 0, "conduction_spin_splitting_coefficient_α_eV_Å": 0}, "structure": {"cell": {"a": 5.771, "b": 5.756, "c": 9.972, "beta": 125.32}, "sites": [["Mg", "2a", 0, 0, 0], ["Ac", "4e", 0.2439, 0.0218, 0.7497], ["Sn", "2d", 0.5, 0, 0.5], ["O", "4e", 0.1885, 0.2235, 0.4621], ["O", "4e", 0.2389, 0.7254, 0.4617], ["O", "4e", 0.3221, 0.0123, 0.2516]], "relaxed_in": "r²SCAN", "starting_structure": "a calculated one from the Alexandria database"}, "ground_state": {"method": "r²SCAN", "program": "dft", "energy_above_hull_meV_per_atom": 0, "magnetic_order": "none"}, "notes_on_the_results": {"notes": ["Without the coupling, neither edge is a threefold level that lies clear of the other bands, so no split-off energy is given."]}, "run_times": {"this_property": ["r²SCAN+SOC single point with band energies (20 atoms, 36 k-points, with a search for the band edges over many further k-points): 8.1 min on 16 vCPUs (Intel Xeon)."]}}